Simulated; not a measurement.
{"formula": "Tl3PuSb2Te6", "space_group": "C2/m", "property": "magnetic ground state among collinear orders", "method": {"name": "r²SCAN+rVV10", "program": "dft", "known_error": "On compounds of Ce, Yb and the actinides in our tests, it told rightly whether a magnet has a net moment or is an antiferromagnet in 29 of 41, and gave moments to 30 of 43 that have no magnetic order."}, "notes": ["The moments are spins alone, and a site's is that within a sphere whose radius is about 0.4 of its atom's shortest bond.", "A label such as Te1 counts that element's sites, in the structure's order.", "The values with spin–orbit coupling rest on a further run, with no atom moved and the spins started along c. All the others leave it out. A small change in an actinide's spin doesn't show that the coupling matters little.", "A partly filled 5f shell has several states in r²SCAN, and a calculation can end in one that is up to 0.1 eV per atom above the lowest, with another gap and another ranking of the magnetic orders.", "The moments on plutonium are the spins alone, without the orbital moment, which opposes the spin and is usually as large or larger. The real moments on plutonium, and their order, may be quite different, or they may vanish. With five 5f electrons plutonium's real moment is about 1 μB at most, and with six it is zero, so a larger spin here doesn't mean a larger real moment.", "With moments on an open 5f shell, the gap in r²SCAN+rVV10 was typically one to two thirds of HSE06's in our tests, both without spin–orbit coupling, which may narrow them.", "With spin–orbit coupling a gap in r²SCAN+rVV10 is usually too narrow, so it needn't be nearer the real one than the gap without."], "caution": "Some of these results are doubtful; see the notes after them.", "structure": {"cell": {"a": 7.798, "b": 13.302, "c": 8.294, "beta": 107.57}, "sites": [["Tl", "2a", 0, 0, 0], ["Tl", "4g", 0, 0.3372, 0], ["Pu", "2d", 0, 0.5, 0.5], ["Sb", "4h", 0, 0.1668, 0.5], ["Te", "4i", 0.2303, 0, 0.7132], ["Te", "8j", 0.2445, 0.3311, 0.7218]], "relaxed_in": "r²SCAN+rVV10", "starting_structure": "a calculated one from the Alexandria database"}, "values": {"magnetic_order": "antiferromagnetic", "kind_of_order_is_decided_in_this_method": true, "net_moment_μB_per_formula_unit": 0.0, "site_moments_μB": {"Pu": [4.98, -4.98], "Te1": [0.03, -0.03]}, "with_spin_orbit": {"sizes_of_spin_moments_μB": {"Pu": 4.79}}, "without_it_on_the_same_k_points": {"sizes_of_spin_moments_μB": {"Pu": 4.98}}}, "ground_state": {"method": "r²SCAN+rVV10", "program": "dft", "energy_above_hull_meV_per_atom": 9}, "notes_on_the_results": {"notes": ["By their coarse meshes of k-points, the list's energies can be several meV off.", "Spins are opposed in all of the Pu–Pu pairs at 7.71 Å and in none at 7.80 Å. With its spins parallel, the net moment is 5.00 μB per formula unit, which counts the spin outside the spheres too.", "This is the lowest state found from six collinear starts. The list's distances and energies, per Pu, are from rougher runs with fewer k-points, on the structure relaxed from parallel spins. With the two compared states relaxed and with the full k-points, this state lies 3.7 meV per Pu below parallel spins. The order that is lowest in the list has no final run to set against this one, so the pattern of the opposed spins is in doubt. The list leaves out further states, from −0.7 up.", "The ground state's band edges weren't searched for again with spin–orbit coupling, so its gap with that may be too wide."]}}